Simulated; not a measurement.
{"material": "amorphous Ta₅₂Ti₂₁Ge₂₀Hf₇ oxide", "nominal_atomic_percent": {"Ge": 6.13, "Hf": 2.15, "O": 69.33, "Ta": 15.95, "Ti": 6.44}, "how_its_cells_were_made": "The learned potential PET-MAD-S 1.6 cooled 6 melts of about 100 atoms (starting temperature 4000 to 4400 K) at 89 to 97 K/ps, with its pressure corrected to DFT's, to 45% of their starting temperature, and then to 300 K in a few ps. VASP, in r²SCAN+rVV10 without spin, then relaxed each glass's atoms and volume at 0 K. Springs kept the hot anions from pairing. So fast a quench leaves more disorder than a real glass has, and the composition may really crystallise or unmix.", "cells": 5, "density": {"method": "The volume that VASP's r²SCAN+rVV10 gave after the learned potential's quench.", "known_error": "It was 4% from the measured density (root mean square) in 45 oxide glasses and dense films.", "g_per_cm3": 6.28}, "thermal_conductivity": {"method": "Calculated by the harmonic theory of Allen and Feldman, in r²SCAN+rVV10 without spin, by our plane-wave PAW DFT code. That relaxed each cell's atoms again at its volume, to 0.003 eV/Å, and found its force constants by perturbation theory, at 500 eV and Γ. They were interpolated to 4×4×4 wavevectors, with the long-ranged forces of the Born charges. A mode's diffusivity sums its couplings to the others by the heat flux, and we gave that sum's delta function a Gaussian's standard deviation of 1.1 to 1.2 meV, which is four spacings of the lower half of the modes. The modes have Bose–Einstein statistics, and the structure is frozen at every temperature. Anharmonicity, the long free paths of sound waves, any electrons' heat and a film's interfaces are left out.", "known_error": "It usually reads low, and it failed its check on films. For about 55 bulk oxide glasses at room temperature, it gave a median 0.8 of the measured value, and 0.65 to 1.1 for eight in ten. About a quarter of those were measured as diffusivities, which we multiplied by our own heat capacities. For 19 oxide and nitride films the median was 0.8 too, but that range was 0.5 to 1.6, and it predicted the changes between one laboratory's films no better than assuming none. In–Zn and In–Ga–Zn oxides read 0.45 to 0.75, and no oxide of Hf or Zr could be checked. Other temperatures are nearly unchecked, and the cold values can be much lower still, as Si₃N₄'s was at 100 K.", "numerical_tests": "In tests on three to fourteen oxide cells each, other k-points, a higher cutoff or HSE06 moved the value at 300 K by under 2%. Twice the atoms moved Al₂O₃'s by 2%, and SiO₂'s by −1 ± 8%. VASP's force constants, with our own sum, agreed within 3% in two cells.", "at_300_k_w_per_m_k": 0.69, "its_standard_error_over_the_cells": 0.03, "by_cell_at_300_k_w_per_m_k": {"1": 0.679, "2": 0.772, "3": 0.682, "4": 0.72, "5": 0.596}, "thermal_diffusivity_at_300_k_mm2_per_s": 0.311, "by_temperature_w_per_m_k": {"100 K": 0.354, "150 K": 0.48, "200 K": 0.571, "250 K": 0.639, "300 K": 0.69, "400 K": 0.758, "500 K": 0.798, "600 K": 0.824}}, "minimum_thermal_conductivity": {"method": "Cahill and Pohl's formula, for comparison, with the speeds of sound from Voigt's averages of VASP's r²SCAN+rVV10 elastic constants. For those a learned potential proposed how the ions follow a strain.", "known_error": "For about 75 oxides and nitrides, the value at 300 K was a median 1.0 times the measured one, and 0.7 to 1.6 for eight in ten. Such cells' Young's moduli average about a fifth under the measured ones, so the speeds are probably a tenth low.", "longitudinal_and_transverse_speeds_km_per_s": [4.3, 2.33], "at_300_k_w_per_m_k": 0.81, "at_high_temperature_w_per_m_k": 0.88}, "thermodynamics": {"method": "Our harmonic sums over the same r²SCAN+rVV10 modes of our DFT code, at constant volume.", "known_error": "They weren't checked against measurements. They leave out anharmonicity, expansion, the glass transition and the configurational entropy.", "heat_capacity_j_per_g_k": {"100 K": 0.148, "150 K": 0.22, "200 K": 0.277, "250 K": 0.32, "300 K": 0.353, "400 K": 0.397, "500 K": 0.424, "600 K": 0.44}, "vibrational_entropy_at_300_k_j_per_k_and_mole_of_atoms": 19.4, "zero_point_energy_mev_per_atom": 73.9}, "vibrations": {"method": "Our sums over the same harmonic r²SCAN+rVV10 modes and Allen–Feldman diffusivities of our DFT code, with the cells pooled. A participation ratio is 1 where all atoms share a mode's energy equally.", "known_error": "They weren't checked against measurements. In four cells of various glasses, VASP's wavenumbers agreed within about 5 cm⁻¹ (root mean square). So small a cell describes the lowest band poorly, and overstates a localised mode's participation ratio.", "columns": ["per cent of the modes", "their mean diffusivity in mm²/s", "per cent of the conductivity at 300 K", "their mean participation ratio at Γ", "per cent of the infrared intensity at Γ, by the Born charges of every cell"], "by_wavenumber_per_cm": {"0 to 100": [9.8, 0.528, 22.6, 0.25, 0.5], "100 to 200": [17.0, 0.344, 24.8, 0.37, 3.5], "200 to 300": [16.7, 0.295, 19.4, 0.41, 10.3], "300 to 400": [13.6, 0.259, 12.5, 0.36, 13.5], "400 to 500": [11.8, 0.205, 7.4, 0.28, 13.8], "500 to 600": [8.3, 0.184, 4.0, 0.2, 13.8], "600 to 700": [7.1, 0.257, 3.8, 0.19, 23.3], "700 to 800": [5.9, 0.265, 2.6, 0.19, 12.1], "800 to 900": [4.9, 0.312, 2.0, 0.22, 6.4], "900 to 1000": [4.4, 0.198, 0.9, 0.14, 2.5], "1000 to 1100": [0.5, 0.051, 0.0, 0.07, 0.3]}}, "dielectric_response": {"method": "Perturbation theory in r²SCAN+rVV10 by our DFT code, on a shifted 2×2×2 mesh, with the ions' part from the harmonic modes at Γ. One soft mode can dominate that part in a cell, so these are medians over every cell.", "known_error": "These weren't themselves checked against measurements. In 356 oxide cells both constants were a median 2% above those of a method in VASP, whose static constant erred by about 25% against measured oxides. That one was 1.6 to 1.8 times too high for five of nine films with much La or Zr, and only 0.4 to 0.6 of the four highest measured constants, those of Nb₂O₅, SrTa₂O₆, LaLuO₃ and a bismuth borate.", "electronic_dielectric_constant": 4.15, "static_dielectric_constant": 16.9, "mean_born_charges_e": {"Ge": 3.95, "Hf": 5.25, "O": -2.36, "Ta": 6.07, "Ti": 4.95}}, "notes_on_the_results": {"remarks": ["One melt gave no relaxation. The relaxation stalled."]}, "run_times": ["r²SCAN+rVV10 relaxation, perturbation theory with a field and Allen–Feldman sums in our DFT code, 5 runs (98 to 101 atoms): 581 to 641 s each on 16 vCPUs (AMD EPYC)."]}